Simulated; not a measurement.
{"formula": "Ni3Co2Te8", "space_group": "C2/m", "property": "Bader charges", "method": {"name": "r²SCAN, with Bader's analysis of the density", "program": "our DFT code", "known_error": "In our tests on over 100 crystals, our DFT code's and VASP's mean charges of an element differed by 0.01 e in the median, and by about 0.3 e at most, in perchlorates, where our DFT code's match a calculation with all the electrons."}, "notes": ["Sites are numbered by element in the order of the structure's list, and are given only where an element's atoms differ by 0.05 e or more.", "A Bader charge is not an oxidation state: in a salt it's usually smaller, and in an alloy it also counts how the atoms share the space.", "Our own script averages the atoms' charges, and gives any maximum of the density on a bond between two like atoms of a non-metal or metalloid to those atoms.", "Electrons between the atoms, as in an electride, count as an atom's unless the density has a maximum there.", "The values leave out spin–orbit coupling."], "caution": "The crystal's structure or ground state is in some doubt; see the notes after the results.", "structure": {"cell": {"a": 13.03, "b": 7.567, "c": 6.563, "beta": 111.34}, "sites": [["Ni", "2a", 0, 0, 0], ["Ni", "4h", 0, 0.2499, 0.5], ["Co", "4i", 0.2537, 0, 0.5177], ["Te", "4i", 0.1192, 0, 0.7265], ["Te", "4i", 0.3746, 0, 0.2839], ["Te", "8j", 0.127, 0.2353, 0.2798]], "relaxed_in": "r²SCAN", "starting_structure": "a calculated one from the Alexandria database"}, "values": {"mean_charges_e": {"Ni": 0.13, "Co": 0.18, "Te": -0.09}, "charges_of_unlike_sites_e": {"Ni1": 0.24, "Ni2": 0.08, "Te1": -0.05, "Te2": -0.1, "Te3": -0.11}, "mean_basin_volumes_Å3": {"Ni": 12.6, "Co": 12.2, "Te": 29.9}}, "ground_state": {"method": "r²SCAN", "program": "our DFT code", "energy_above_hull_meV_per_atom": 98, "magnetic_order": "antiferromagnetic", "kind_of_order_is_decided_in_this_method": false}, "notes_on_the_results": {"notes": ["The remaining notes are on the crystal's structure and ground state.", "The magnetic order is undecided, since the lowest states are too close to rank with confidence. DFT often gives a metal weak moments that the real one lacks, so this one's may not be real."]}, "run_times": {"this_property": ["Our DFT code, r²SCAN single point with Bader charges (26 atoms, 192 k-points, spin-polarised): 93 s on 16 vCPUs (AMD EPYC)."]}}